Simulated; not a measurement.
{"material": "amorphous La₄₄Zr₃₂Al₂₄ oxynitride with 27% N", "family": "amorphous high-κ oxides", "design": {"base": "La", "second": "Zr", "second_percent": 32, "third": "Al", "third_percent": 24, "fourth": null, "fourth_percent": 0, "nitrogen": 27}, "nominal_atomic_percent": {"Al": 9.75, "La": 17.87, "N": 16.04, "O": 43.36, "Zr": 12.99}, "method": "One cell of this glass, which learned potentials quenched from the melt and DFT then relaxed. One cell's values scatter about the glass's. Springs kept the hot anions from pairing. So fast a quench leaves more disorder than a real glass has, and the composition may really crystallise or unmix. VASP then calculated the cells in r²SCAN+rVV10 at one k-point, without spin. A cell counts as relaxed if no force is over 0.15 eV/Å. A learned potential proposes how the ions follow a strain or a field, and directions in which it slides are pinned. That can leave one cell's modulus a fifth too high. The moduli are Voigt's averages, an upper bound. Neighbours are counted within 1.32 times the cation's usual distance to its three nearest anions, and their means are over the cations. The mean bond length averages each kind of bond's median. The formation energy is from the elements' crystals and molecules, whose runs had their own cutoff and k-meshes, with no correction. The electrons' responses are plain r²SCAN's. The spectrum is of independent electrons on a finer mesh, with the empty bands raised by HSE06's shift. Tauc's line is fitted where α is 30,000 to 200,000 per cm, and no gap is given where it ends well below the cells' lowest transitions. The index is at 633 nm, from ε∞ in a finite field, with that spectrum's dispersion.", "check_against_measurements": {"summary": "Against measurements on dense films and bulk glasses of oxides and oxynitrides, this method's mean error, and its root-mean-square error in a change, were: density 1% low and 5% (45 cases); Young's modulus 18% low and 21% (29 cases); index 1% high and 3% (34 cases); dielectric constant κ 3% low and 37% (76 cases); Tauc gap 13% low and 23% (31 cases, and 1 with no value). Over amorphous materials of all sorts, they were 1% high and 2% for 50 bond lengths, and 1% high and 13% for 53 coordination numbers. No formation energy or thermal conductivity was compared.", "properties": {"density": {"bar": "met", "least_change_taken_as_resolved": "12%"}, "Young's modulus": {"bar": "missed, with an error in a change of 21% (23% among films), against a bar of 11% and 64% for predicting no change", "least_change_taken_as_resolved": "26%"}, "refractive index": {"bar": "missed, with an error in a change of 4.1% among films, against a bar of 3.5% and 19% for predicting no change", "least_change_taken_as_resolved": "7%"}, "dielectric constant κ": {"bar": "missed, with an error in a change of 37% (45% among films), against a bar of 15% and 90% for predicting no change", "least_change_taken_as_resolved": "57%"}, "Tauc gap": {"bar": "missed, with an error in a change of 23%, against a bar of 9% and 39% for predicting no change", "least_change_taken_as_resolved": "26%"}, "mean bond length": {"bar": "missed, with an error in a change of 2.7% among films, against a bar of 2% and 22% for predicting no change", "least_change_taken_as_resolved": "4%"}, "mean coordination number": {"bar": "missed, with an error in a change of 13% (15% among films), against a bar of 10% and 69% for predicting no change", "least_change_taken_as_resolved": "17%"}}}, "known_limit": "In the comparison with measurements, five of nine films with much La or Zr had a calculated κ of 1.6 to 1.8 times the measured one, though two of LaLuO₃ had a third too little. So a rise in κ that comes from adding either may not be real.", "atoms_in_the_cell": {"Al": 10, "La": 18, "N": 16, "O": 44, "Zr": 13}, "density_g_per_cm3": 5.487, "youngs_modulus_gpa": 102.647, "mean_coordination": 5.805, "mean_bond_length_angstrom": 2.28, "formation_energy_ev_per_atom": -3.012, "bulk_modulus_gpa": 98.453, "shear_modulus_gpa": 38.699, "failures": [], "structure_from_the_learned_potential": {"cubic_cell_side_angstrom": 11.386, "positions_angstrom": {"Al": [[4.504, 3.805, 1.21], [5.814, 8.026, 5.423], [9.905, 2.899, 7.387], [10.498, 9.945, 10.393], [6.096, 6.419, 8.216], [8.355, 1.287, 9.789], [3.938, 1.26, 8.938], [1.719, 3.349, 0.25], [9.009, 7.475, 9.512], [10.764, 6.451, 4.186]], "La": [[2.511, 9.666, 10.278], [6.3, 5.924, 3.164], [3.687, 10.934, 6.121], [0.458, 6.103, 8.694], [2.328, 3.277, 6.86], [2.736, 0.703, 1.497], [10.18, 0.937, 1.211], [8.696, 6.259, 6.583], [0.332, 1.065, 8.914], [11.345, 9.127, 6.707], [6.388, 9.886, 8.348], [2.124, 6.442, 1.071], [9.521, 6.762, 1.057], [7.23, 4.437, 10.493], [0.306, 9.341, 2.428], [6.219, 2.65, 7.27], [5.743, 0.949, 3.568], [8.231, 9.284, 3.898]], "N": [[3.876, 10.817, 3.136], [4.058, 3.111, 8.571], [2.069, 7.612, 9.469], [10.126, 10.606, 4.917], [7.624, 1.388, 5.255], [11.116, 3.553, 8.556], [4.055, 0.456, 10.626], [9.527, 5.72, 10.201], [7.429, 7.276, 4.914], [4.584, 7.428, 4.192], [6.389, 8.611, 1.861], [3.682, 8.289, 0.722], [10.764, 1.563, 6.439], [1.418, 4.803, 10.609], [9.141, 8.747, 10.813], [4.258, 2.211, 2.345]], "O": [[9.797, 0.236, 10.281], [10.664, 4.436, 1.278], [8.72, 1.695, 8.097], [5.874, 9.793, 5.545], [10.119, 7.628, 8.162], [4.454, 5.378, 0.147], [10.872, 6.903, 5.837], [9.018, 2.656, 10.866], [4.055, 2.117, 5.3], [6.103, 3.22, 0.69], [6.708, 0.281, 1.442], [1.445, 10.818, 5.612], [0.539, 2.115, 11.218], [1.759, 3.471, 2.013], [2.596, 5.377, 7.934], [0.173, 10.057, 8.921], [2.218, 8.067, 3.091], [9.132, 10.24, 1.841], [5.191, 0.568, 7.786], [8.473, 10.122, 7.407], [6.733, 4.84, 8.016], [0.242, 7.594, 0.928], [10.069, 2.295, 3.321], [10.046, 7.765, 3.272], [3.812, 9.472, 8.159], [3.108, 4.837, 5.209], [4.09, 4.897, 2.643], [1.294, 2.739, 4.448], [0.912, 5.761, 3.568], [7.218, 11.335, 10.31], [5.331, 7.364, 6.985], [7.081, 6.121, 0.794], [6.889, 3.775, 3.823], [9.819, 4.952, 4.023], [0.612, 0.375, 2.66], [6.206, 8.876, 10.466], [7.51, 7.344, 8.592], [6.723, 2.268, 9.65], [8.829, 3.88, 6.398], [2.442, 0.916, 8.014], [0.401, 10.383, 0.229], [2.202, 7.821, 6.246], [4.795, 6.478, 9.365], [3.407, 3.087, 11.323]], "Zr": [[7.492, 9.845, 0.515], [3.238, 3.321, 3.754], [5.442, 7.402, 0.134], [3.476, 4.692, 9.742], [5.82, 1.289, 11.288], [3.337, 7.498, 7.953], [4.269, 8.909, 2.648], [10.59, 3.977, 10.572], [2.72, 6.753, 4.616], [8.546, 3.086, 4.521], [0.021, 3.869, 3.08], [8.984, 0.309, 6.337], [0.229, 0.719, 4.724]]}}, "structure_relaxed_by_dft": {"cubic_cell_side_angstrom": 11.391, "positions_angstrom": {"Al": [[4.522, 3.814, 1.213], [5.817, 8.029, 5.42], [9.919, 2.89, 7.393], [10.492, 9.952, 10.396], [6.084, 6.423, 8.215], [8.347, 1.294, 9.792], [3.936, 1.247, 8.937], [1.721, 3.354, 0.255], [9.001, 7.479, 9.524], [10.77, 6.453, 4.194]], "La": [[2.519, 9.675, 10.277], [6.31, 5.933, 3.154], [3.689, 10.933, 6.114], [0.452, 6.107, 8.675], [2.314, 3.282, 6.867], [2.733, 0.716, 1.494], [10.178, 0.946, 1.206], [8.693, 6.258, 6.599], [0.348, 1.05, 8.962], [11.337, 9.133, 6.717], [6.392, 9.89, 8.367], [2.115, 6.428, 1.096], [9.534, 6.749, 1.066], [7.225, 4.45, 10.488], [0.308, 9.353, 2.427], [6.213, 2.646, 7.259], [5.756, 0.94, 3.568], [8.246, 9.305, 3.907]], "N": [[3.868, 10.824, 3.133], [4.043, 3.096, 8.585], [2.046, 7.639, 9.437], [10.133, 10.6, 4.926], [7.633, 1.379, 5.252], [11.144, 3.561, 8.546], [4.05, 0.45, 10.634], [9.519, 5.719, 10.207], [7.437, 7.28, 4.912], [4.592, 7.429, 4.189], [6.382, 8.608, 1.863], [3.679, 8.287, 0.733], [10.773, 1.555, 6.443], [1.434, 4.813, 10.609], [9.138, 8.75, 10.826], [4.28, 2.213, 2.339]], "O": [[9.784, 0.234, 10.293], [10.703, 4.451, 1.27], [8.723, 1.693, 8.099], [5.849, 9.797, 5.522], [10.102, 7.624, 8.171], [4.494, 5.379, 0.146], [10.873, 6.908, 5.848], [9.026, 2.661, 10.857], [4.082, 2.105, 5.304], [6.123, 3.23, 0.699], [6.71, 0.288, 1.437], [1.453, 10.802, 5.598], [0.548, 2.115, 11.221], [1.767, 3.466, 2.018], [2.61, 5.381, 7.938], [0.143, 10.073, 8.913], [2.212, 8.072, 3.107], [9.132, 10.254, 1.837], [5.199, 0.57, 7.796], [8.469, 10.111, 7.397], [6.717, 4.838, 8.01], [0.255, 7.606, 0.93], [10.07, 2.302, 3.322], [10.065, 7.774, 3.276], [3.834, 9.473, 8.159], [3.116, 4.826, 5.213], [4.088, 4.902, 2.64], [1.306, 2.73, 4.457], [0.914, 5.761, 3.579], [7.212, 11.346, 10.313], [5.334, 7.365, 6.975], [7.106, 6.134, 0.791], [6.893, 3.809, 3.87], [9.824, 4.958, 4.016], [0.606, 0.385, 2.657], [6.194, 8.893, 10.478], [7.5, 7.334, 8.614], [6.721, 2.27, 9.658], [8.842, 3.878, 6.408], [2.442, 0.886, 8.022], [0.401, 10.414, 0.209], [2.205, 7.815, 6.242], [4.791, 6.5, 9.372], [3.414, 3.104, 11.342]], "Zr": [[7.493, 9.856, 0.51], [3.251, 3.315, 3.759], [5.443, 7.411, 0.134], [3.484, 4.691, 9.751], [5.808, 1.308, 11.298], [3.342, 7.506, 7.948], [4.269, 8.915, 2.664], [10.591, 3.983, 10.56], [2.721, 6.747, 4.615], [8.556, 3.093, 4.534], [0.027, 3.868, 3.083], [8.998, 0.305, 6.349], [0.233, 0.702, 4.727]]}}, "run_times": ["melt and quench on the learned potential PET-MAD-S 1.6 (with VASP's single points, to correct its pressure), 6 runs (96 to 101 atoms): 5,329 to 7,775 s each on 4 vCPUs (AMD EPYC).", "r²SCAN+rVV10 relaxation in VASP, 6 runs (96 to 101 atoms): 376 to 2,618 s each on 16 vCPUs (AMD EPYC, Intel Xeon).", "r²SCAN response to a field in VASP, 4 runs (96 to 101 atoms): 1,990 to 3,060 s each on 16 vCPUs (AMD EPYC, Intel Xeon).", "r²SCAN+rVV10 force constants in VASP, 4 runs (96 to 101 atoms): 588 to 921 s each on 16 vCPUs (AMD EPYC, Intel Xeon).", "r²SCAN+rVV10 elastic constants in VASP, 6 runs (96 to 101 atoms): 1,034 to 1,710 s each on 16 vCPUs (AMD EPYC, Intel Xeon).", "HSE06 levels in VASP, 4 runs (96 to 101 atoms): 335 to 562 s each on 16 vCPUs (AMD EPYC, Intel Xeon).", "r²SCAN optical spectrum in VASP, 4 runs (96 to 101 atoms): 935 to 1,139 s each on 16 vCPUs (AMD EPYC, Intel Xeon)."]}